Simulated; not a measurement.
{"formula": "BaZrSe3", "space_group": "P6_3/mmc", "property": "band gap", "method": {"name": "HSE06, without phonons or spin–orbit coupling", "program": "dft", "known_error": "In our tests HSE06 closed several narrow gaps, of up to 0.3 eV, and an optical one of 0.75 eV. A zero can also be false where the real crystal has a lower symmetry."}, "notes": ["The calculation keeps the crystal's symmetry, so it could miss a gap that needs orbitals or charges to order, or atoms to pair.", "The remaining notes are on the crystal's structure and ground state.", "A real form can lie above another if it is made at high pressure or temperature. DFT can also misrank two forms, as r²SCAN puts rutile above anatase, and hcp Co above bcc."], "caution": "The crystal's structure or ground state is in some doubt; see the notes after the results.", "values": {"band_gap_eV": 0.0}, "structure": {"cell": {"a": 7.162, "c": 6.387}, "sites": [["Ba", "2c", "1/3", "2/3", 0.25], ["Zr", "2a", 0, 0, 0], ["Se", "6h", 0.8268, 0.6536, 0.25]], "relaxed_in": "r²SCAN+rVV10", "starting_structure": "a calculated one from the Materials Project"}, "ground_state": {"method": "r²SCAN+rVV10", "program": "dft", "energy_above_hull_meV_per_atom": 76, "band_gap_eV": 0.0, "magnetic_order": "none"}, "notes_on_the_results": {"notes": ["The bands touch, cross or nearly do, so any gap is under 0.05 eV.", "The band edges aren't followed once the gap has closed, so how far the bands overlap or have crossed is unknown.", "The remaining notes are on the crystal's structure and ground state.", "The crystal lies 76 meV per atom above another structure of this formula, one from the Materials Project in space group Pnma.", "The ground state's bands, in r²SCAN+rVV10, touch or overlap only slightly, and that functional can close a real gap."]}, "run_times": {"this_property": ["HSE06 single point with band energies (10 atoms, 80 k-points, bands at 4 k-points): 67 s on 16 vCPUs (AMD EPYC)."]}}